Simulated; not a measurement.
{"formula": "BiCuPdSe3", "space_group": "P2_12_12_1", "property": "point defect", "of": {"defect": "Cu on Pd's site"}, "method": {"name": "r²SCAN supercell at one k-point, searched from several starting structures in PBEsol, corrected for its size, and set against HSE06's band edges", "program": "VASP 6.6.1, with our DFT code for the band edges and the permittivity, and pydefect 0.10.1 for the correction"}, "notes": ["Charges from +1 to −3 were calculated, in a supercell of 48 atoms whose images lie 9.5 Å apart. There, at one mean-value k-point, away from Γ, VASP relaxed 15 defect structures with PBEsol, and then, with r²SCAN, the best at each charge that the defect held. A relaxation stops, often at its first step in the second functional, once it is predicted to gain under 4 meV more in the first or 8 meV in the second, and that gain is counted. One that runs out of steps may have up to 50 meV left. The size correction (after Kumagai and Oba) uses a static permittivity of 29 to 35 by axis, from our DFT code's perturbation theory with r²SCAN. That functional gives this crystal a direct gap of only 0.53 eV, so the permittivity is a rough one, from a coarse k-mesh that avoids the points of high symmetry.", "The remaining notes are on the crystal's structure and ground state.", "r²SCAN puts Cu's and Ag's filled d levels too high, so such a compound's gap is typically 0.6 to 1.1 eV too narrow, and can close."], "caution": "Some of these results are doubtful; see the notes after them.", "values": {"host_band_gap_eV": 1.0, "stable_charges": [0, -1], "further_charges_may_be_stable": true, "transition_levels": [{"charges": "0/-1", "above_valence_band_eV": 0.9, "below_conduction_band_eV": 0.1}], "formation_energy_with_fermi_level_at_valence_band_top_eV": {"0": 0.51, "-1": 1.41}, "formation_energy_with_fermi_level_in_mid_gap_eV": null, "growth_for_these_energies": {"favours_the_defect": "most", "chemical_potentials_from_elements_at_0_K_eV": {"Cu": -0.14, "Pd": -0.6}, "in_equilibrium_with": ["solid Bi₂Se₃ from the Materials Project", "solid Cu₃Se₂ from the Materials Project", "solid CuSe from our own calculations"]}, "opposite_growth": {"chemical_potentials_from_elements_at_0_K_eV": {"Cu": -0.15, "Pd": -0.35}, "in_equilibrium_with": ["solid Bi₂Se₃ from the Materials Project", "solid PdSe from the Materials Project", "solid BiPdSe from the Materials Project"], "adds_to_formation_energy_eV": 0.26}, "unpaired_electrons": {"0": 1, "-1": 0}}, "structure": {"cell": {"a": 5.125, "b": 8.054, "c": 13.437}, "sites": [["Bi", "4a", 0.0879, 0.1216, 0.1326], ["Cu", "4a", 0.0301, 0.1147, 0.4393], ["Pd", "4a", 0.0068, 0.6342, 0.7503], ["Se", "4a", 0.2284, 0.1331, 0.9124], ["Se", "4a", 0.2331, 0.6331, 0.9142], ["Se", "4a", 0.2463, 0.3822, 0.7026]], "relaxed_in": "r²SCAN", "starting_structure": "a measured one from the Crystallography Open Database"}, "ground_state": {"method": "r²SCAN", "program": "our DFT code", "energy_above_hull_meV_per_atom": 0, "magnetic_order": "none"}, "notes_on_the_results": {"notes": ["Aligned by the mean electrostatic potential, HSE06's valence-band top lies 0.43 eV below r²SCAN's, and its conduction-band bottom 0.09 eV above r²SCAN's, whose gap is 0.48 eV with the supercell's settings. These values leave out spin–orbit coupling, which narrows the ground state's gap by 0.09 eV. Unless it is said below, a deep level stays put while those edges move, so its depth changes by that edge's shift.", "It isn't clear whether one of its orbitals shifts with a band edge from r²SCAN to HSE06, which leaves its donor level (between 0.39 and 1.00 eV below the conduction-band bottom) unsettled.", "At a charge of −1, it has 4 Se at 2.44 to 2.49 Å, where Pd had 4 Se at 2.46 to 2.50 Å. At a charge of 0, with one unpaired electron and 34% of the atoms' spin on one Cu and one Se, it has 4 Se at 2.45 Å, where Pd had 4 Se at 2.46 to 2.50 Å. At a charge of +1, it has 4 Se at 2.43 Å, where Pd had 4 Se at 2.46 to 2.50 Å.", "At a charge of 0 the defect can capture a hole from the valence-band top, which frees 0.61 eV. Its luminescence isn't settled, since its level (+1/0) turns on whether one of its orbitals moves with a band edge, which is in doubt, so these numbers are only for information. The atoms then move, by 2.5 amu^½ Å in mass-weighted distance, and give 0.07 eV to phonons, so the emission peaks at 0.54 eV. They relax too little within the cell for the phonons' energy to be told from noise, but by a classical estimate the band is 0.14 eV wide at half its height at 300 K. As it came, that energy is 13 meV, for a Huang–Rhys factor of 5.3, which is only for information. The two states' parabolas cross 1.0 eV up, which is the classical barrier to capture without light. Any error in HSE06's gap passes into these energies.", "Where Cu has a partly filled d or f shell, its levels are less sure, since r²SCAN misplaces such a shell. This method has missed carriers that trap themselves on low-spin Co in its oxides, so it may miss one on Pd here, and a level near a band edge may in truth be deeper. Not every starting structure settled in the search for a distortion that traps an electron at a charge of +1, so a lower state at a charge of 0 may have been missed.", "The energy at a charge of +1 turns on whether one of its orbitals shifts with a band edge from r²SCAN to HSE06, so neither that nor its levels are settled. Whether a charge more positive than 0 is stable isn't known, since that turns on an energy that this method can't give.", "These numbers aren't settled, and are only for information. With the Fermi level at the valence-band top, the formation energy came out at −0.10 eV at a charge of +1. Counted from the valence-band top, the runs put the level (+1/0) at 0.61 eV. In mid-gap the formation energy came out at 0.40 eV.", "The level (0/−1) lies so near the conduction-band bottom that the charge −1 may not be stable. Each charge's spin was chosen at a k-point that splits degenerate levels, and in PBEsol unless another came close there, so a higher one may be the true one. Only the nearest neighbours are listed, so longer bonds may be left out.", "The remaining notes are on the crystal's structure and ground state.", "The ground state's band edges weren't searched for again with spin–orbit coupling, so its gap with that may be too wide."], "on_the_method": {"known_error": "This sort of defect wasn't checked systematically, but donors' levels deeper than 0.1 eV were 0.4 eV from measured ones on average, and anion vacancies' 0.6 eV; formation energies were 0.5 eV off for Schottky and Frenkel pairs, nearly all in halides, and a like calculation of neutral oxygen vacancies was 0.8 eV off."}}, "run_times": {"this_property": ["Our DFT code, HSE06 single point with band energies (24 atoms, 30 k-points, bands at 9 k-points): 12 min on 32 vCPUs (AMD EPYC).", "Our DFT code, r²SCAN single point with band energies (24 atoms, 54 k-points, bands at 4 k-points): 23 s on 16 vCPUs (AMD EPYC).", "Our DFT code, r²SCAN DFPT permittivity and Born charges with their ground state (24 atoms, 30 k-points): 36 min on 16 vCPUs (AMD EPYC).", "Our DFT code, r²SCAN DFPT Γ-point phonons with their ground state (24 atoms, 30 k-points): 6.2 h on 16 vCPUs (AMD EPYC).", "pydefect, finite-size charge corrections, 17 runs: 2 to 3 s each on 4 vCPUs (AMD EPYC), summing to 37 s.", "Its runs, timed or not, include those on the perfect crystal, and any on an element, but not those behind its hull of competing phases."]}}